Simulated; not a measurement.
{"formula": "Sr2NiH5", "space_group": "I4mm", "property": "refractive index and optical absorption", "method": {"name": "r²SCAN by independent particles, moved to HSE06's gap, without excitons, local fields, phonons or spin–orbit coupling", "program": "dft", "known_error": "We have no test on magnets, and in our tests on 54 other crystals with direct gaps over 1.2 eV, it missed the refractive index measured below the gap by 3% on average."}, "notes": ["In a magnet one shift for all transitions is crude, and those within an ion's own shell, which colour many such crystals, are missing. Its magnetic order, with its orbitals, has less symmetry than the given structure, and so adds to any difference between polarisations. Domains, or warmth, would average that part out.", "HSE06 can open a false gap in a magnetic chalcogenide, pnictide or intermetallic compound of V, Cr, Fe, Co or Ni that is really a metal, or make a real gap far too wide: in one of our tests three times the measured one.", "The onsets share the error of HSE06's gap. In our tests on 44 magnetic insulators of 3d metals, HSE06 missed the measured gap, mostly an edge of absorption, by 0.7 eV on average, and was usually too wide.", "The remaining notes are on the crystal's structure and ground state.", "r²SCAN can choose the wrong magnetic order, or give one to a crystal that really has none."], "caution": "Some of these results are doubtful; see the notes after them.", "structure": {"cell": {"a": 5.283, "c": 7.389}, "sites": [["Sr", "4b", 0, 0.5, 0], ["Ni", "2a", 0, 0, 0.2359], ["H", "2a", 0, 0, 0.0153], ["H", "8c", 0.2172, 0.2172, 0.2591]], "relaxed_in": "r²SCAN", "starting_structure": "a calculated one, made by putting other elements into a structure from the Materials Project or the Crystallography Open Database and relaxing it with the learned potential PET-OMat"}, "values": {"refractive_index_at_long_wavelengths": 2.58, "electronic_permittivity": 6.65, "refractive_index_at_589_nm": 2.16, "refractive_index_at_589_nm_by_polarisation": {"across c": 1.76, "along c": 2.85}, "birefringence_at_long_wavelengths": 0.209, "birefringence_at_589_nm": 1.386, "abbe_number": null, "onset_of_direct_absorption_at_1_per_μm_eV": 0.96, "onset_above_band_gap_eV": 0.02, "onset_of_direct_absorption_at_10_per_μm_eV": 1.68, "direct_absorption_at_589_nm_per_μm": 17, "efficiency_of_an_ideal_solar_cell_0.5_μm_thick_by_direct_absorption_percent": 30.0}, "ground_state": {"method": "r²SCAN", "program": "dft", "energy_above_hull_meV_per_atom": 18, "magnetic_order": "antiferromagnetic"}, "notes_on_the_results": {"notes": ["Every transition is moved up by 0.43 eV, which makes the least direct gap 0.94 eV, as in HSE06. That is also its band gap.", "The transition across r²SCAN's least direct gap is weak: its Kane energy 2|p|²/m is 0.02 eV, as a mean over polarisations (0.00 across c and 0.06 along c). No transition at that point up to 3.0 eV higher has a mean Kane energy of 1 eV.", "Some polarisation reaches 1 per μm at 0.94 eV, and at 1.13 eV all of them do, a spread of 0.19 eV. By axis, it is first reached at 0.96 eV across c and 0.97 eV along c.", "Up to 8 eV, the mean ε₂, smoothed by 0.1 eV, has peaks of 6.4 at 1.9 eV, 3.6 at 3.7 eV and 4.7 at 5.9 eV.", "Light of 589 nm lies above the direct gap, so the index there is the real part of a complex one, which we haven't tested and which can change fast with the wavelength. The mean index doesn't rise from 656 nm to 486, where it is 2.73 and 2.28, so it has no Abbe number.", "Sunlight (AM1.5G) offers 51.2 mA/cm² above the band gap of 0.94 eV, of which a film 500 nm thick on a mirror, with no reflection at its front, absorbs 49.6. With only the radiative loss of a perfect absorber with that gap, a film's efficiency would be 30.0%.", "The order of its spins splits polarisations that the given structure makes alike, so the spread of the onsets is unsure, and the birefringence may owe something to that order.", "The remaining notes are on the crystal's structure and ground state.", "Calculated moments can open a gap as narrow as this crystal's in one that is really a metal, as r²SCAN's do in TaSe₂, though a real gap may also be wider."]}, "run_times": {"this_property": ["HSE06 single point with band energies, 2 runs (16 atoms, 32 k-points, spin-polarised): 29 s (bands at 4 k-points) and 31 s (bands at 2 k-points) on 16 vCPUs (AMD EPYC).", "PBEsol+U single point, 2 runs (16 atoms, 16 k-points, spin-polarised): 3 to 7 s each on 4 vCPUs.", "PBEsol+U search for the lowest filling of the orbitals (16 atoms, 16 k-points, spin-polarised, light settings): 7 s on 4 vCPUs (Intel Xeon 6975P-C).", "HSE06 single point with band energies (16 atoms, 32 k-points, bands at 2 k-points, spin-polarised): 91 s on 16 vCPUs (AMD EPYC).", "r²SCAN single point with independent-particle optics (16 atoms, 192 k-points, 48-point k-mesh for the optics, 119 bands, k·p interpolation between the k-points, spin-polarised): 69 s on 16 vCPUs (Intel Xeon).", "r²SCAN single point with independent-particle optics (16 atoms, 192 k-points, 1 k-point for the optics, 51 empty bands, spin-polarised): 38 s on 16 vCPUs (Intel Xeon).", "Together these used 70 vCPU-minutes."]}}